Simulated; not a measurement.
{"formula": "K2ThF6", "space_group": "P-62m", "property": "refractive index and optical absorption", "method": {"name": "r²SCAN by independent particles, moved to HSE06's gap, without excitons, local fields, phonons or spin–orbit coupling", "program": "dft", "known_error": "In our tests on 54 crystals with direct gaps over 1.2 eV, it missed the refractive index measured below the gap by 3% on average, while Abbe numbers were about a quarter too high, and absorption near the edge was often only half the measured."}, "notes": ["The onsets rest on HSE06's gap, which is too narrow in such halides, and leave out excitons, which lower a real edge and so take back part of that error. In our tests on five, that gap lay from 1.5 eV under the measured edge of absorption to 0.3 above it.", "The remaining notes are on the crystal's structure and ground state.", "The gap of a halide in r²SCAN is typically 25 to 35% too narrow, by our tests."], "caution": "Some of these results are doubtful; see the notes after them.", "values": {"refractive_index_at_long_wavelengths": 1.5, "electronic_permittivity": 2.24, "refractive_index_at_589_nm": 1.5, "refractive_index_at_589_nm_by_polarisation": {"across c": 1.5, "along c": 1.51}, "birefringence_at_long_wavelengths": 0.003, "birefringence_at_589_nm": 0.003, "abbe_number": 97, "onset_of_direct_absorption_at_1_per_μm_eV": 8.99, "onset_above_band_gap_eV": 0.07, "onset_of_direct_absorption_at_10_per_μm_eV": 9.11, "direct_absorption_at_589_nm_per_μm": 0, "efficiency_of_an_ideal_solar_cell_0.5_μm_thick_by_direct_absorption_percent": 0.0}, "measured": ["Measured on K2ThF6 (phase not stated): refractive index 1.488 (at 589 nm, middle principal value).", "Measured on K2ThF6 (phase not stated): refractive index 1.463 (at 589 nm, least principal value)."], "structure": {"cell": {"a": 6.56, "c": 3.819}, "sites": [["K", "2c", "1/3", "2/3", 0], ["Th", "1b", 0, 0, 0.5], ["F", "3f", 0.2298, 0, 0], ["F", "3g", 0.6506, 0, 0.5]], "relaxed_in": "r²SCAN", "starting_structure": "a calculated one from the Materials Project"}, "ground_state": {"method": "r²SCAN", "program": "dft", "energy_above_hull_meV_per_atom": 0, "magnetic_order": "none"}, "notes_on_the_results": {"notes": ["Every transition is moved up by 1.67 eV, which makes the least direct gap 8.98 eV, as in HSE06. The band gap in HSE06 is 8.92 eV, and without phonons nothing is absorbed between the two.", "The transition across r²SCAN's least direct gap, at Γ, is weak: its Kane energy 2|p|²/m is 0.72 eV, as a mean over polarisations (0.00 across c and 2.2 along c). The first transition at that point whose mean Kane energy is 1 eV or more lies 1.32 eV higher.", "Some polarisation reaches 1 per μm at 8.98 eV, and at 9.06 eV all of them do, a spread of 0.08 eV. By axis, it is first reached at 9.06 eV across c and 8.98 eV along c.", "Up to 16 eV, the mean ε₂, smoothed, has peaks of 1.9 at 9.7 eV and 3.3 at 13.9 eV.", "Spin–orbit coupling, which is left out, narrows the least direct gap by 0.08 eV, and may move the onsets by as much.", "The remaining notes are on the crystal's structure and ground state.", "Learned potentials relaxed some other structures of this formula and put them higher, and DFT didn't calculate them, so one may still be lower."]}, "run_times": {"this_property": ["HSE06 single point with band energies (9 atoms, 45 k-points, bands at 7 k-points): 31 s on 16 vCPUs (Intel Xeon).", "r²SCAN single point with independent-particle optics, 2 runs (9 atoms, 200 k-points): 14 s (1 k-point for the optics, 35 empty bands) and 4.0 min (47 empty bands) on 4 vCPUs (AMD EPYC).", "Together these used 25 vCPU-minutes."]}}